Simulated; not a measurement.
{"formula": "LaCoIn2", "space_group": "Cmcm", "property": "optical response and colour of a metal", "method": {"name": "r²SCAN", "program": "dft", "known_error": "In our tests on 21 metals, its reflectance near 633 nm missed the measured one by 4 percentage points in the median, but by 19 to 28 in copper, TiN and AuAl₂, and in an earlier test by 38 in VN."}, "notes": ["The spectrum is that of independent particles, without local fields or spin–orbit coupling. The free electrons' damping isn't calculated, but taken as 0.1 eV. The transitions between bands are smeared by 0.1 eV, and their lifetimes, which would smooth peaks and dips, are left out.", "A reflectance is a flat surface's at normal incidence, and the colour is that of its mirror reflection in daylight. They and ε are means over polarisations. The film is free-standing and has that mean ε, and the sunlight is AM1.5G. The sphere is far smaller than the wavelength, and a value for a range is a mean over photon energy.", "r²SCAN misplaces the f levels of La, so the transitions from or to them are unreliable.", "The lowest plasmon is taken as the first energy at which ε₁ rises through zero with an ε₂ under 2, or under 5 if that zero is sharp. The strongest peak of energy loss can lie far higher. Over 8 eV ε₁ often grazes zero, so the plasmon can be many eV wide, and another zero could have counted. Its energy hasn't been tested against measurement.", "The remaining notes are on the crystal's structure and ground state.", "r²SCAN puts the magnetic metals Cr, Fe and Co too low in energy beside many of their compounds, so one that has been made can seem unstable, most of all where that element is among its competing phases."], "structure": {"cell": {"a": 4.609, "b": 9.878, "c": 7.729}, "sites": [["La", "4c", 0, 0.0444, 0.25], ["Co", "4c", 0, 0.8162, 0.25], ["In", "8f", 0, 0.3434, 0.0473]], "relaxed_in": "r²SCAN", "starting_structure": "a calculated one from the Alexandria database"}, "values": {"unscreened_plasma_energy_of_free_electrons_eV": 3.07, "least_unscreened_plasma_energy_over_polarisations_eV": 2.82, "polarisation_of_plasmon_and_onset": "along c", "lowest_plasmon_eV": 12.1, "interband_onset_eV": null, "reflectance_percent": {"450 nm": 50, "550 nm": 52, "633 nm": 51, "650 nm": 51}, "permittivity_at_633_nm": {"ε1": 7.1, "ε2": 23}, "interband_ε2": {"0.5 eV": 26, "0.75 eV": 29, "1 eV": 22, "1.25 eV": 19, "1.5 eV": 24, "2 eV": 23, "3 eV": 18, "5 eV": 7.2}, "colour_CIELAB": {"L*": 77, "a*": -1, "b*": 1, "C*": 1}, "sunlight_absorbed_by_an_opaque_piece_percent": 48, "daylight_through_a_10_nm_film_percent": 20, "width_of_hyperbolic_range_eV": 0.05, "absorption_of_a_small_sphere_in_water_um2_per_um3": {"400 to 700 nm": 11, "700 to 1350 nm": 4.9}, "mean_interband_ε2_from_800_to_2500_nm": 24}, "ground_state": {"method": "r²SCAN", "program": "dft", "energy_above_hull_meV_per_atom": 152, "magnetic_order": "none"}, "notes_on_the_results": {"notes": ["The free electrons' plasma energy is 3.07 eV (3.1 along a, 2.8 along b and 3.3 along c). The plasmon is given for light polarised along c, where the crystal conducts best. That polarisation's ε₁ first rises through zero at 0.88 eV, but with an ε₂ of 14 that is too damped to count as a plasmon. The lowest zero that is sharp, or has little loss, is the plasmon at 12.10 eV.", "Up to 8 eV, the mean ε₂ of the transitions between bands has a local peak of 25 at 1.7 eV. For light polarised along c, the ε₂ of the transitions between bands is already over 1 at 0.3 eV, the lowest energy that is looked at, so no onset is given. A clear window, in which it stays under 1 just above the plasmon, is looked for only where the plasmon lies under 5 eV.", "At 633 nm, by axis, ε is 5.0 + 19i along a, 8.7 + 35i along b and 7.8 + 16i along c. Depending on the polarisation, it reflects 49% along a, 59% along b and 45% along c, a contrast of 14 points.", "The absorption of a small sphere of it in water has no strong, clear peak between 0.5 and 5 eV, but rises to 73 μm² per μm³ by 5 eV. The sphere's plasmon needs ε₁ near −3.5 and a small ε₂.", "From 0.52 eV to 0.57 eV the crystal is hyperbolic: ε₁ is negative for one polarisation and positive for another, and in both larger in size than ε₂. The loss matters least at 0.55 eV, where ε is −1.3 + 48i along a, 28 + 25i along b and −25 + 23i along c. Its lower end is set by the positive ε₁, and just beyond it ε is 23 + 24i along b. Its upper end is set by the negative ε₁, and just beyond it ε is −21 + 21i along c."]}, "run_times": {"this_property": ["r²SCAN single point with independent-particle optics (8 atoms, 400 k-points, 200-point k-mesh for the optics, 140 bands, k·p interpolation between the k-points): 1.8 min on 4 vCPUs (AMD EPYC)."]}}